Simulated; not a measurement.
{"series": "Capture at the (+1/0) level of interstitials in α-Al₂O₃", "what_changes": "the atom that is put in", "about": "These values are gathered from the members' own records, and the series may have further members that aren't given here. A pair of members is compared in the methods that have both. The methods disagree on it if two put it in opposite orders, each by more than any stated margin, and it's otherwise too close to tell if one is within that margin. Signs are counted likewise. A percentage is null where the mean size is within the margin. Agreement between methods doesn't show that they're right.", "quantities": [{"quantity": "the level above the valence band, in eV", "methods_and_checks": ["DFT, in supercells of 120 to 224 sites, with the screened hybrid HSE06, r²SCAN with 1/ε∞ of exact exchange (DD-r²SCAN), the middle-range hybrid HISS and plain r²SCAN. Each has its own band edges and its own curves, along the line between the two charges' minima. A small v is a vacancy. HSE06's levels passed their lab check, missing 55 measured ones, mostly in Si, Ge and GaN, by 0.13 eV on average (10% of the gap), while HISS's and r²SCAN's failed it. HSE06's differences within a host missed by 0.14 eV, nearly their own mean size, its only three in oxides were about 0.4 eV too shallow, and no gate oxide or silicon nitride was checked."], "members": [{"member": "H_i", "note": "0 is never the stable charge. Its own record has further notes.", "HSE06": 6.07, "DD-r²SCAN": 7.11, "HISS": 6.8, "r²SCAN": 5.1}, {"member": "N_i", "note": "Its own record has further notes.", "HSE06": 2.34, "r²SCAN": 1.64}, {"member": "O_i", "note": "Its own record has further notes.", "HSE06": 1.23, "DD-r²SCAN": 2.22, "HISS": 1.71}, {"member": "Fe_i", "HSE06": 6.74, "DD-r²SCAN": 8.26, "HISS": 7.64, "r²SCAN": 5.66}, {"member": "Co_i", "note": "0 is never the stable charge. Its own record has further notes.", "HSE06": 7.52, "DD-r²SCAN": 9.13, "HISS": 8.41, "r²SCAN": 6.52}, {"member": "Ni_i", "note": "Its own record has further notes.", "HSE06": 6.22, "DD-r²SCAN": 7.91, "HISS": 7.13, "r²SCAN": 5.0}, {"member": "Cu_i", "note": "0 is never the stable charge. Its own record has further notes.", "HSE06": 7.71, "DD-r²SCAN": 8.89, "HISS": 8.53, "r²SCAN": 6.81}, {"member": "Mo_i", "HSE06": 6.0, "DD-r²SCAN": 7.26, "HISS": 6.84, "r²SCAN": 5.23}, {"member": "Ru_i", "note": "Its own record has further notes.", "HSE06": 6.22, "DD-r²SCAN": 7.23, "HISS": 7.0, "r²SCAN": 5.34}, {"member": "Rh_i", "note": "Its own record has further notes.", "HSE06": 5.61, "DD-r²SCAN": 6.96, "HISS": 6.48, "r²SCAN": 4.83}, {"member": "Ag_i", "note": "0 is never the stable charge. Its own record has further notes.", "HSE06": 6.9, "DD-r²SCAN": 7.99, "HISS": 7.67, "r²SCAN": 6.11}, {"member": "Ta_i", "HSE06": 6.98, "DD-r²SCAN": 8.3, "HISS": 7.87, "r²SCAN": 6.17}, {"member": "W_i", "HSE06": 6.22, "DD-r²SCAN": 7.47, "HISS": 7.06, "r²SCAN": 5.45}, {"member": "Ir_i", "note": "0 is never the stable charge.", "HSE06": 5.5, "DD-r²SCAN": 6.51, "HISS": 6.26, "r²SCAN": 4.61}, {"member": "Pt_i", "note": "Its own record has further notes.", "HSE06": 3.98, "DD-r²SCAN": 5.09, "HISS": 4.74, "r²SCAN": 3.16}]}, {"quantity": "the mean of the two charges' relaxation energies, in eV", "methods_and_checks": ["DFT, in supercells of 120 to 224 sites, with the screened hybrid HSE06, r²SCAN with 1/ε∞ of exact exchange (DD-r²SCAN), the middle-range hybrid HISS and plain r²SCAN. Each has its own band edges and its own curves, along the line between the two charges' minima. A small v is a vacancy. These missed their lab check: 20 in HSE06, mostly in GaN, were too large by 0.17 eV on average (53% of their mean), as an offset and not a factor, though changes within a host were good to 28%."], "members": [{"member": "H_i", "note": "0 is never the stable charge. Its own record has further notes. HSE06's, DD-r²SCAN's, HISS's and r²SCAN's rest on an extended curve.", "DD-r²SCAN": 4.59, "HISS": 4.65}, {"member": "N_i", "note": "Its own record has further notes.", "HSE06": 1.66, "r²SCAN": 1.48}, {"member": "O_i", "note": "Its own record has further notes. r²SCAN's rests on an extended curve.", "HSE06": 1.64, "DD-r²SCAN": 1.84, "HISS": 1.85}, {"member": "Fe_i", "HSE06": 1.23, "DD-r²SCAN": 1.31, "HISS": 1.3, "r²SCAN": 1.2}, {"member": "Co_i", "note": "0 is never the stable charge. Its own record has further notes. HSE06's, DD-r²SCAN's and r²SCAN's rest on an extended curve.", "HSE06": 2.41, "DD-r²SCAN": 2.67, "HISS": 2.37}, {"member": "Ni_i", "note": "Its own record has further notes.", "HSE06": 2.18, "DD-r²SCAN": 2.28, "HISS": 2.27, "r²SCAN": 2.17}, {"member": "Cu_i", "note": "0 is never the stable charge. Its own record has further notes. HSE06's, DD-r²SCAN's, HISS's and r²SCAN's rest on an extended curve.", "HSE06": 1.91, "DD-r²SCAN": 2.18, "HISS": 2.22, "r²SCAN": 1.85}, {"member": "Mo_i", "HSE06": 1.11, "DD-r²SCAN": 1.16, "HISS": 1.16, "r²SCAN": 1.09}, {"member": "Ru_i", "note": "Its own record has further notes.", "HSE06": 1.63, "DD-r²SCAN": 1.7, "HISS": 1.7, "r²SCAN": 1.57}, {"member": "Rh_i", "note": "Its own record has further notes.", "HSE06": 2.11, "DD-r²SCAN": 2.24, "HISS": 2.21, "r²SCAN": 2.11}, {"member": "Ag_i", "note": "0 is never the stable charge. Its own record has further notes. HSE06's, DD-r²SCAN's, HISS's and r²SCAN's rest on an extended curve.", "HSE06": 1.71, "DD-r²SCAN": 1.9, "HISS": 1.92, "r²SCAN": 1.6}, {"member": "Ta_i", "HSE06": 1.53, "DD-r²SCAN": 1.59, "HISS": 1.59, "r²SCAN": 1.5}, {"member": "W_i", "HSE06": 1.09, "DD-r²SCAN": 1.14, "HISS": 1.14, "r²SCAN": 1.08}, {"member": "Ir_i", "note": "0 is never the stable charge.", "HSE06": 2.1, "DD-r²SCAN": 2.24, "HISS": 2.24, "r²SCAN": 2.02}, {"member": "Pt_i", "note": "Its own record has further notes.", "HSE06": 1.96, "DD-r²SCAN": 2.1, "HISS": 2.11, "r²SCAN": 1.89}]}, {"quantity": "the classical barrier to capturing an electron, in eV, where the level is in the gap and the curves give one under 2.5", "methods_and_checks": ["DFT, in supercells of 120 to 224 sites, with the screened hybrid HSE06, r²SCAN with 1/ε∞ of exact exchange (DD-r²SCAN), the middle-range hybrid HISS and plain r²SCAN. Each has its own band edges and its own curves, along the line between the two charges' minima. A small v is a vacancy. These missed their lab check: half of 16 in HSE06 were 0.12 to 2.3 eV where the measured activation energy is under 0.09, so a high one doesn't show that the real capture is slow."], "members": [{"member": "H_i", "note": "0 is never the stable charge. Its own record has further notes. HSE06's, DD-r²SCAN's, HISS's and r²SCAN's rest on an extended curve."}, {"member": "N_i", "note": "Its own record has further notes. HSE06's is not found, as the level stops moving."}, {"member": "O_i", "note": "Its own record has further notes. HSE06's is not found, as the level stops moving."}, {"member": "Fe_i", "note": "r²SCAN's rests on an extended curve.", "HSE06": 0.01, "DD-r²SCAN": 0.07, "HISS": 0.06, "r²SCAN": 0.02}, {"member": "Co_i", "note": "0 is never the stable charge. Its own record has further notes. HSE06's, DD-r²SCAN's and r²SCAN's rest on an extended curve."}, {"member": "Ni_i", "note": "Its own record has further notes. DD-r²SCAN's rests on an extended curve.", "HSE06": 0.01, "DD-r²SCAN": 0.01, "HISS": 0.02, "r²SCAN": 0.0}, {"member": "Cu_i", "note": "0 is never the stable charge. Its own record has further notes. HSE06's, DD-r²SCAN's, HISS's and r²SCAN's rest on an extended curve."}, {"member": "Mo_i"}, {"member": "Ru_i", "note": "Its own record has further notes. HSE06's and r²SCAN's rest on an extended curve.", "HSE06": 0.01, "HISS": 0.07, "r²SCAN": 0.01}, {"member": "Rh_i", "note": "Its own record has further notes. HSE06's is 0.0 to 0.1, by where the extension begins. r²SCAN's rests on an extended curve.", "r²SCAN": 0.04}, {"member": "Ag_i", "note": "0 is never the stable charge. Its own record has further notes. HSE06's, DD-r²SCAN's, HISS's and r²SCAN's rest on an extended curve.", "HSE06": 0.05, "DD-r²SCAN": 0.0, "HISS": 0.02, "r²SCAN": 0.07}, {"member": "Ta_i", "note": "DD-r²SCAN's and HISS's rest on an extended curve.", "HSE06": 0.01, "HISS": 0.04, "r²SCAN": 0.06}, {"member": "W_i"}, {"member": "Ir_i", "note": "0 is never the stable charge. HSE06's, DD-r²SCAN's and r²SCAN's rest on an extended curve.", "HSE06": 0.04, "r²SCAN": 0.04}, {"member": "Pt_i", "note": "Its own record has further notes. HSE06's is over 2.5."}]}, {"quantity": "the classical barrier to capturing a hole, in eV, where the level is in the gap and the curves give one under 2.5", "methods_and_checks": ["DFT, in supercells of 120 to 224 sites, with the screened hybrid HSE06, r²SCAN with 1/ε∞ of exact exchange (DD-r²SCAN), the middle-range hybrid HISS and plain r²SCAN. Each has its own band edges and its own curves, along the line between the two charges' minima. A small v is a vacancy. These missed their lab check: half of 16 in HSE06 were 0.12 to 2.3 eV where the measured activation energy is under 0.09, so a high one doesn't show that the real capture is slow."], "members": [{"member": "H_i", "note": "0 is never the stable charge. Its own record has further notes. HSE06's is not found, as the level stops moving."}, {"member": "N_i", "note": "Its own record has further notes.", "r²SCAN": 0.05}, {"member": "O_i", "note": "Its own record has further notes. HSE06's, DD-r²SCAN's, HISS's and r²SCAN's rest on an extended curve.", "HSE06": 0.03, "DD-r²SCAN": 0.03, "HISS": 0.0}, {"member": "Fe_i", "note": "HSE06's is over 2.5."}, {"member": "Co_i", "note": "0 is never the stable charge. Its own record has further notes. HSE06's is over 2.5."}, {"member": "Ni_i", "note": "Its own record has further notes. HSE06's is over 2.5."}, {"member": "Cu_i", "note": "0 is never the stable charge. Its own record has further notes. HSE06's is over 2.5."}, {"member": "Mo_i", "note": "HSE06's is over 2.5."}, {"member": "Ru_i", "note": "Its own record has further notes. HSE06's is over 2.5."}, {"member": "Rh_i", "note": "Its own record has further notes. HSE06's and r²SCAN's rest on an extended curve."}, {"member": "Ag_i", "note": "0 is never the stable charge. Its own record has further notes. HSE06's is over 2.5."}, {"member": "Ta_i", "note": "HSE06's is over 2.5."}, {"member": "W_i", "note": "HSE06's is over 2.5."}, {"member": "Ir_i", "note": "0 is never the stable charge."}, {"member": "Pt_i", "note": "Its own record has further notes."}]}]}